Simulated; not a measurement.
{"formula": "Mo3Sn", "space_group": "Pm-3n", "property": "phonon-limited electrical resistivity", "method": {"name": "Harmonic phonons and their coupling to the electrons by linear response in r²SCAN, without spin–orbit coupling, and then the Boltzmann equation, whose result our own script scales to the converged plasma energy", "program": "dft", "known_error": "In our tests it gave 0.35 to 1.6 times the measured resistivities of 37 compounds, and typically 0.85 times."}, "notes": ["The mesh of phonons stands for a supercell 15 Å wide. The electrons' smearing of 0.4 eV, with which the phonons were calculated, can hide a weak charge-density wave. For the sums over the Fermi surface, the phonons and their coupling were interpolated onto a much denser mesh.", "In our tests on 20 superconductors, λ in r²SCAN was typically 1.5 times the value inferred from experiment.", "The remaining notes are on the crystal's structure and ground state.", "r²SCAN puts grey tin, the reference for Sn, about 0.1 eV per atom too far below white tin, the metal (against the real difference in Mehl et al., arXiv:2010.07168). So a metal's formation energy can be about 0.1 eV too high for each Sn atom, as our fit to measured intermetallics also finds, with a wide scatter. That changes its energy above the hull only where elemental Sn is a competing phase."], "caution": "Some of these results are doubtful; see the notes after them.", "values": {"resistivity_300K_microohm_cm": 18, "resistivity_rise_300K_percent_per_K": 0.37, "resistivity_77K_microohm_cm": 2.3, "resistivity_of_8nm_wire_along_best_of_three_axes_300K_microohm_cm": null, "current_weighted_mean_free_path_300K_nm": 5.7, "drude_lifetime_300K_fs": 9.5, "electronic_thermal_conductivity_by_wiedemann_franz_300K_W_per_m_K": 41, "plasma_energy_eV": 5.4, "root_mean_square_fermi_speed_1e6_m_per_s": 0.57, "states_of_both_spins_at_fermi_level_per_eV_per_atom": 0.56, "electron_phonon_coupling_lambda": 0.48, "transport_electron_phonon_coupling": 0.47, "phonon_energy_below_which_half_of_the_transport_coupling_lies_meV": 22, "phonon_energy_below_which_half_of_the_resistivity_at_77K_lies_meV": 18}, "structure": {"cell": {"a": 5.093}, "sites": [["Mo", "6c", 0.25, 0, 0.5], ["Sn", "2a", 0, 0, 0]], "relaxed_in": "r²SCAN", "starting_structure": "a calculated one from the Materials Project"}, "ground_state": {"method": "r²SCAN", "program": "dft", "energy_above_hull_meV_per_atom": 55, "magnetic_order": "none"}, "notes_on_the_results": {"notes": ["In μΩ cm, the resistivity is 1207 times the transport coupling, λ_tr, over the square of the plasma energy in eV, times 0.94 for how fully 300 K excites the phonons, and times 0.97 for the rest: the current favours the states that scatter least, and the bands change within kT of the Fermi level. The rise with temperature and the value at 77 K are by Ziman's formula, which at 77 K lay 10 to 80% above the full Boltzmann equation in our tests.", "A square wire 8 nm wide along an edge of the cubic cell would have 30.2 μΩ cm, if its walls scatter every electron diffusely. That isn't converged, so it isn't among the values.", "The mean free path isn't scaled to the converged plasma energy, and its convergence with the mesh for the Fermi surface wasn't checked. With an eighth of the points on the mesh for the Fermi surface, the resistivity comes out 1% lower, and the wire's differs by 25%. The full mesh's density of states is within 3% of the converged one. The phonons' own mesh wasn't refined. The phonons were calculated directly at none of the wavevectors that would double the primitive cell, so an instability there could be missed."]}, "run_times": {"this_property": ["r²SCAN single point, 2 runs (8 atoms): 4 s (5×5×5 k-mesh) and 9 s (686 k-points) on 4 vCPUs (AMD EPYC).", "r²SCAN relaxation (8 atoms, 250 k-points, 2 steps): 8 s on 4 vCPUs (AMD EPYC).", "r²SCAN DFPT electron–phonon coupling with its ground state, Boltzmann resistivity and Eliashberg equations (8 atoms, 6×6×6 k-mesh, 3×3×3 q-mesh, 16×16×16 fine k- and q-mesh): 24 min on 60 vCPUs (AMD EPYC).", "Together these used 24 vCPU-hours."]}}